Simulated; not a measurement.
{"formula": "C20H10F8N2", "space_group": "P2_1", "property": "orbital make-up of the electronic states", "method": {"name": "r²SCAN+rVV10, with Löwdin's projections of the states", "program": "our DFT code", "known_error": "In our tests on 61 crystals, our DFT code and VASP agreed within 0.05 eV on a centre and 1 point on a share nine times in ten, but another choice of orbitals often changes a share by 10 to 60% of itself, and typically moves a centre by 0.1 eV, or by 0.3 for an early metal's d and 0.7 for a metal's p."}, "notes": ["Our DFT code projects the states on free atoms' orbitals, made orthogonal by Löwdin's method, and our own script averages over energy, so counts and shares are approximate.", "A shell's centre is the mean energy of the middle 80% of its filled states, over all its element's atoms, and its marks are the means around their 10% and 90% points. Its count includes its share of the bonds, so a formally empty shell has one too.", "Energies are from the valence-band top, and states are counted down to −12 eV. A shell may have gaps between its marks, so its centre is a mean and needn't be a level. Weight in a distant band can pull a mark far out, and the centre too.", "The shares of the highest filled and the lowest empty state are means over any states that are degenerate with them. Those within 0.3 eV can differ, since a flatter band nearby can outweigh that state.", "The rest of the states lies in shells that aren't named, such as most elements' outer s, or in no orbital, as between the atoms.", "The remaining notes are on the crystal's structure and ground state.", "In a crystal of molecules, the gap in r²SCAN+rVV10 was typically 35 to 45% narrower than by G₀W₀ in our tests."], "caution": "Some of these results are doubtful; see the notes after them.", "values": {"filled_shells": {"C 2p": {"electrons_per_atom": 2.5, "centre_eV": -6.02, "lower_mark_eV": -10.4, "upper_mark_eV": -1.7}, "H 1s": {"electrons_per_atom": 0.6, "centre_eV": -6.95, "lower_mark_eV": -10.5, "upper_mark_eV": -4.0}, "N 2p": {"electrons_per_atom": 4.1, "centre_eV": -6.09, "lower_mark_eV": -9.9, "upper_mark_eV": -1.2}, "F 2p": {"electrons_per_atom": 5.0, "centre_eV": -7.57, "lower_mark_eV": -10.5, "upper_mark_eV": -4.8}}, "shares_within_0.3_eV_of_the_valence_band_top_percent": {"C 2p": 77, "N 2p": 21, "F 2p": 1, "the rest": 2}, "shares_within_0.3_eV_of_the_conduction_band_bottom_percent": {"C 2p": 87, "F 2p": 10, "the rest": 2}, "shares_of_the_highest_filled_state_percent": {"C 2p": 76, "N 2p": 21, "the rest": 2}, "shares_of_the_lowest_empty_state_percent": {"C 2p": 87, "F 2p": 10, "the rest": 3}}, "structure": {"cell": {"a": 7.15, "b": 8.44, "c": 13.045, "beta": 95.65}, "sites": [["C", "2a", 0.0112, 0, 0.1739], ["C", "2a", 0.0129, 0.3396, 0.3556], ["C", "2a", 0.0226, 0.6519, 0.7876], ["C", "2a", 0.0414, 0.1859, 0.3179], ["C", "2a", 0.0721, 0.9549, 0.7065], ["C", "2a", 0.0978, 0.8845, 0.2349], ["C", "2a", 0.1116, 0.7731, 0.8487], ["C", "2a", 0.1308, 0.0641, 0.3783], ["C", "2a", 0.1335, 0.9215, 0.8094], ["C", "2a", 0.1547, 0.9159, 0.3387], ["C", "2a", 0.3635, 0.418, 0.6488], ["C", "2a", 0.3681, 0.4232, 0.1889], ["C", "2a", 0.3819, 0.2709, 0.1508], ["C", "2a", 0.386, 0.5694, 0.6134], ["C", "2a", 0.4116, 0.3811, 0.7527], ["C", "2a", 0.4341, 0.4601, 0.2909], ["C", "2a", 0.4646, 0.6887, 0.6807], ["C", "2a", 0.4767, 0.1508, 0.2137], ["C", "2a", 0.4871, 0.4943, 0.822], ["C", "2a", 0.4877, 0.8447, 0.6442], ["H", "2a", 0.2058, 0.3195, 0.0241], ["H", "2a", 0.2521, 0.127, 0.0397], ["H", "2a", 0.2973, 0.5131, 0.1396], ["H", "2a", 0.3053, 0.3263, 0.597], ["H", "2a", 0.3442, 0.5998, 0.5337], ["H", "2a", 0.3863, 0.2628, 0.7809], ["H", "2a", 0.4179, 0.5799, 0.3188], ["H", "2a", 0.4421, 0.8713, 0.5643], ["H", "2a", 0.4773, 0.3461, 0.9439], ["H", "2a", 0.4905, 0.0348, 0.0232], ["N", "2a", 0.3023, 0.2383, 0.0508], ["N", "2a", 0.4676, 0.9511, 0.0759], ["F", "2a", 0.0371, 0.4657, 0.9258], ["F", "2a", 0.0684, 0.3768, 0.4532], ["F", "2a", 0.0985, 0.0997, 0.6708], ["F", "2a", 0.1308, 0.7427, 0.1961], ["F", "2a", 0.1766, 0.7455, 0.9467], ["F", "2a", 0.1952, 0.0906, 0.476], ["F", "2a", 0.2144, 0.0368, 0.868], ["F", "2a", 0.2352, 0.8012, 0.3974]], "relaxed_in": "r²SCAN+rVV10", "starting_structure": "a measured one from the Crystallography Open Database"}, "ground_state": {"method": "r²SCAN+rVV10", "program": "our DFT code", "energy_above_hull_meV_per_atom": 333, "magnetic_order": "none"}, "notes_on_the_results": {"notes": ["What a shell has below the lowest energy that is counted, as in the 2s bands of N, O and F, is left out, so its count can be short. That limit may run through a band here, so the marks and centres of C 2p, H 1s and F 2p may depend on it.", "The remaining notes are on the crystal's structure and ground state.", "Its volume ends 6% smaller than in the measured structure from which it began. The calculation leaves out thermal and zero-point expansion."]}, "run_times": {"this_property": ["Our DFT code, r²SCAN+rVV10 single point with density of states (80 atoms, 36 k-points, 280-point k-mesh for the density of states): 8.1 min on 16 vCPUs (Intel Xeon)."]}}